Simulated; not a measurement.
{"formula": "K5Li2NdF10", "space_group": "Pnma", "property": "effective masses", "method": {"name": "r²SCAN without spin–orbit coupling or phonons, as the bare bands' conductivity masses, averaged over each edge's carriers at 300 K", "program": "Our DFT code and BoltzTraP2 26.3.1"}, "notes": ["A carrier's mass is the harmonic mean over directions.", "The distance to the next band is the least at one k-point, among the states within 0.1 eV of the edge.", "A density-of-states mass gives the effective density of states at 300 K, and can lie under the conductivity mass where a band isn't parabolic.", "Real 4f levels, which are left out, can lie within the gap, and then take the place of a band edge.", "Values are capped at 50 mₑ. A heavier mass is only rough, and the interpolation's noise can make it far too light.", "The remaining notes are on the crystal's structure and ground state.", "Nd is calculated as trivalent, with its 4f electrons held in the core, so their moment and levels are left out. Its PAW file is pslibrary's, regenerated with an added f projector that was set by agreement with VASP.", "The gap in r²SCAN is usually too narrow, but the 4f levels that are left out, above all Pr's and Tb's, can really lie inside a wide gap, and make the real one narrower still."], "caution": "Some of these results are doubtful; see the notes after them.", "values": {"electron_mass_mₑ": 0.6, "electron_masses_by_direction_mₑ": {"along a": 0.57, "along b": 0.61, "along c": 0.61}, "electron_density_of_states_mass_mₑ": 0.6, "effective_density_of_conduction_states_at_300_K_per_cm3": 1.2e+19, "conduction_bottom_at": "Γ", "distance_to_the_next_conduction_band_eV": 0.15, "hole_mass_mₑ": 18, "hole_masses_by_direction_mₑ": {"along a": 7.9, "along b": 35, "along c": "over 50"}, "hole_density_of_states_mass_mₑ": 14, "effective_density_of_valence_states_at_300_K_per_cm3": 1.4e+21, "valence_top_at": "Γ", "distance_to_the_next_valence_band_eV": 0.0}, "structure": {"cell": {"a": 20.467, "b": 7.755, "c": 6.868}, "sites": [["K", "4c", 0.139, 0.25, 0.0611], ["K", "8d", 0.0433, 0.5214, 0.7472], ["K", "8d", 0.217, 0.0263, 0.5733], ["Li", "4c", 0.0777, 0.25, 0.4697], ["Li", "4c", 0.326, 0.25, 0.34], ["Nd", "4c", 0.3927, 0.25, 0.7602], ["F", "4c", 0.1263, 0.25, 0.687], ["F", "4c", 0.2397, 0.25, 0.2911], ["F", "4c", 0.2795, 0.25, 0.8082], ["F", "4c", 0.3686, 0.25, 0.106], ["F", "4c", 0.4819, 0.25, 0.5406], ["F", "4c", 0.4914, 0.25, 0.9538], ["F", "8d", 0.09, 0.0418, 0.3435], ["F", "8d", 0.148, 0.5744, 0.9945]], "relaxed_in": "r²SCAN", "starting_structure": "a measured one from the Crystallography Open Database"}, "ground_state": {"method": "r²SCAN", "program": "our DFT code", "energy_above_hull_meV_per_atom": 0, "magnetic_order_without_4f_moments": "none"}, "notes_on_the_results": {"notes": ["Holes, whose edge lies at Γ: 7.93 mₑ along a, 34.7 along b and 82 along c, with a harmonic mean of 17.9. Their density-of-states mass, with all bands and valleys, is 14.5 mₑ. At the edge's own wavevector, the next band lies 0.05 eV lower. Among the states within 0.1 eV of the edge, that vertical distance falls to zero."], "on_the_method": {"known_error": "We have no test on bands as narrow as its holes', whose masses depend strongly on the functional, and whose real carriers often hop as small polarons."}}, "run_times": {"this_property": ["Our DFT code, r²SCAN single point with band energies, 7 runs (72 atoms, 12 k-points): from 29 s (bands at 1 k-point) to 5.9 min (bands at 320 k-points) on 16 vCPUs (Intel Xeon), summing to 18 min.", "BoltzTraP2, band interpolation and Boltzmann transport (72 atoms, 38 bands, 253 irreducible k-points): 16 s on 4 vCPUs (AMD EPYC).", "Together these used 4.9 vCPU-hours."]}}